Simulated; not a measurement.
{"formula": "RbPuF5", "space_group": "C2/c", "property": "magnetic ground state among collinear orders", "method": {"name": "r²SCAN", "program": "dft", "known_error": "On compounds of Ce, Yb and the actinides in our tests, it told rightly whether a magnet has a net moment or is an antiferromagnet in 29 of 41, and gave moments to 30 of 43 that have no magnetic order."}, "notes": ["The moments are spins alone, and a site's is that within a sphere whose radius is about 0.4 of its atom's shortest bond.", "The values with spin–orbit coupling rest on a further run, with no atom moved and the spins started along c. All the others leave it out. A small change in an actinide's spin doesn't show that the coupling matters little.", "A partly filled 5f shell has several states in r²SCAN, and a calculation can end in one that is up to 0.1 eV per atom above the lowest, with another gap and another ranking of the magnetic orders.", "The moments on plutonium are the spins alone, without the orbital moment, which opposes the spin and is usually as large or larger. The real moments on plutonium, and their order, may be quite different, or they may vanish.", "r²SCAN puts the filled 5f levels of plutonium too high and the empty ones too low, so the real gap may be much wider than r²SCAN's, as it was by 1.5 to 2 eV in our tests of three dioxides.", "With spin–orbit coupling a gap in r²SCAN is usually too narrow, so it needn't be nearer the real one than the gap without."], "caution": "Some of these results are doubtful; see the notes after them.", "values": {"magnetic_order": "ferromagnetic", "kind_of_order_is_decided_in_this_method": false, "net_moment_μB_per_formula_unit": 4.0, "magnetisation_T": 0.28, "site_moments_μB": {"Pu": 3.45}, "with_spin_orbit": {"sizes_of_spin_moments_μB": {"Pu": 3.3}, "net_spin_moment_μB_per_formula_unit": 3.85}, "without_it_on_the_same_k_points": {"sizes_of_spin_moments_μB": {"Pu": 3.45}, "net_spin_moment_μB_per_formula_unit": 4.0}, "list_of_orders": [{"order": "spins opposed in half of the Pu–Pu pairs at 4.47 Å and none at 6.54 Å", "energy_meV_per_magnetic_atom": -0.1}, {"order": "spins opposed in none of the Pu–Pu pairs at 4.47 Å and all at 6.54 Å", "energy_meV_per_magnetic_atom": -0.1}, {"order": "parallel spins", "energy_meV_per_magnetic_atom": 0}, {"order": "spins opposed in half of the Pu–Pu pairs at 4.47 Å and all at 6.54 Å", "energy_meV_per_magnetic_atom": 0.2}, {"order": "spins opposed in all of the Pu–Pu pairs at 4.47 Å and none at 6.54 Å", "energy_meV_per_magnetic_atom": 0.5}]}, "structure": {"cell": {"a": 10.508, "b": 7.776, "c": 8.943, "beta": 112.82}, "sites": [["Rb", "4e", 0, 0.4722, 0.25], ["Pu", "4a", 0, 0, 0], ["F", "4e", 0, 0.0563, 0.25], ["F", "8f", 0.0022, 0.2726, 0.9778], ["F", "8f", 0.2164, -0.004, 0.6098]], "relaxed_in": "r²SCAN", "starting_structure": "a calculated one from the Alexandria database"}, "ground_state": {"method": "r²SCAN", "program": "dft", "energy_above_hull_meV_per_atom": 97}, "notes_on_the_results": {"notes": ["By their coarse meshes of k-points, the list's energies can be several meV off.", "The lowest orders that were compared lie within 1 meV per magnetic atom of each other, so in this method the crystal would order only below about 10 K, if at all, unless other pairs of spins couple more strongly.", "The magnetic order is undecided, since the lowest states are too close to rank with confidence. One of them has opposed spins and no net moment, and the values are for another. The pairs that F bridges at over 140° are Pu–F–Pu at 4.47 Å (158°).", "This is the lowest state found from six collinear starts. The list's distances and energies, per Pu, are from rougher runs with fewer k-points, on the structure relaxed from parallel spins. With the full k-points, and relaxed only where that promised a gain, the best other state lies 0.1 meV per Pu higher. The gap depends on the order: in r²SCAN and on the same k-points, another state, with opposed spins and no net moment, has a gap that is 0.07 eV wider. In the rougher runs, an opposed order at +0.8 meV per Pu has a gap in r²SCAN that is 0.14 eV wider than parallel spins'. The list leaves out further states, from +0.8 up."]}}